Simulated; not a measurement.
{"formula": "Rb3AcNp2Te6", "space_group": "C2/m", "property": "relaxed structure and formation energy", "method": {"name": "r²SCAN+rVV10", "program": "dft", "known_error": "On compounds of Pa to Cm in our tests, with or without rVV10, it missed over 50 measured formation enthalpies by 0.07 to 0.08 eV per atom and 147 volumes by 2.2% on average."}, "notes": ["A learned potential took the relaxation's first steps, and DFT finished it. No distortion of lower symmetry was looked for, except any that an order of spins or orbitals brings, so the crystal may be unstable against one.", "The hull is built from a list of measured and predicted phases of these elements, in the same method. Most of those were relaxed by a learned potential and then loosely by DFT, which in a few left the potential's cell as it was.", "In our tests the cohesive energies of Th to Cm missed by up to 1 eV per atom.", "A label such as Rb1 counts that element's sites, in the structure's order.", "The formation energy is relative to bcc Rb, fcc Ac, α-Np and trigonal Te.", "Our list of phases has no other structure of this formula, so none was compared.", "A partly filled 5f shell has several states in r²SCAN, and a calculation can end in one that is up to 0.1 eV per atom above the lowest, with another gap and another ranking of the magnetic orders.", "The moments on neptunium are the spins alone, without the orbital moment, which opposes the spin and is usually as large or larger. The real moments on neptunium, and their order, may be quite different, or they may vanish.", "Actinium and neptunium have no stable isotopes, so this crystal is radioactive.", "With moments on an open 5f shell, the gap in r²SCAN+rVV10 was typically one to two thirds of HSE06's in our tests, both without spin–orbit coupling, which may narrow them.", "r²SCAN+rVV10 can choose the wrong magnetic order, or give one to a crystal that really has none."], "caution": "Some of these results are doubtful; see the notes after them.", "structure": {"cell": {"a": 8.119, "b": 14.094, "c": 8.865, "beta": 107.95}, "sites": [["Rb", "2a", 0, 0, 0], ["Rb", "4g", 0, 0.3369, 0], ["Ac", "2d", 0, 0.5, 0.5], ["Np", "4h", 0, 0.1673, 0.5], ["Te", "4i", 0.2234, 0, 0.7085], ["Te", "8j", 0.243, 0.3275, 0.7103]], "relaxed_in": "r²SCAN+rVV10", "before_relaxation": {"source": "a calculated one from the Alexandria database", "space_group": "C2/m", "cell": {"a": 8.147, "b": 14.112, "c": 8.972, "beta": 107.66}, "sites": [["Rb", "2a", 0, 0, 0], ["Rb", "4g", 0, 0.3369, 0], ["Ac", "2d", 0, 0.5, 0.5], ["Np", "4h", 0, 0.1671, 0.5], ["Te", "4i", 0.2196, 0, 0.7037], ["Te", "8j", 0.2427, 0.3259, 0.7048]]}}, "values": {"formation_energy_eV_per_atom": -1.537, "energy_above_hull_meV_per_atom": 5, "cohesive_energy_eV_per_atom": 4.14, "band_gap_eV": 1.03, "gap_is_direct": false, "least_direct_gap_eV": 1.26, "density_g_per_cm3": 5.93, "volume_Å3_per_atom": 40.21, "magnetic_order": "ferromagnetic", "kind_of_order_is_decided_in_this_method": false, "net_moment_μB_per_formula_unit": 8.0, "dimensions_of_bonding": 3, "is_polar": false, "nearest_neighbours_Å": {"Np–Te": 3.19, "Ac–Te": 3.32, "Rb–Te": 3.59}, "neighbours": {"Rb1": "6 Te (2 at 3.59 and 4 at 3.68 Å) [RbTe₆ octahedron, angles 79 to 101°]", "Rb2": "6 Te (2 at 3.61, 2 at 3.66 and 2 at 3.69 Å) [RbTe₆ octahedron, angles 78 to 102°]", "Ac": "6 Te at 3.32 Å [AcTe₆ octahedron, angles 86 to 94°]", "Np": "6 Te (4 at 3.19 and 2 at 3.20 Å) [NpTe₆ octahedron, angles 85 to 93°]", "Te1": "2 Np at 3.19 Å, 1 Ac at 3.32 Å and 3 Rb (1 at 3.59 and 2 at 3.66 Å)", "Te2": "2 Np at 3.19 and 3.20 Å, 1 Ac at 3.32 Å and 3 Rb (1 at 3.61, 1 at 3.68 and 1 at 3.69 Å)"}, "lowest_mixture_of_other_formulas": [{"formula": "RbNpTe2", "space_group": "R-3m", "share_of_atoms": 0.667, "formation_energy_eV_per_atom": -1.432, "structure_is_from": "Alexandria"}, {"formula": "RbAcTe2", "space_group": "R-3m", "share_of_atoms": 0.333, "formation_energy_eV_per_atom": -1.763, "structure_is_by_analogy": true}], "energy_above_that_mixture_meV_per_atom": 5}, "notes_on_the_results": {"notes": ["Through its 6 Te, Ac shares edges with 6 Np. Through its 6 Te, Np shares edges with 3 Ac and 3 Np. That count leaves out Rb.", "The magnetic order is undecided, since the states that were compared may fill their orbitals differently.", "The gap depends on the magnetic order: on the k-points of the final runs in r²SCAN+rVV10, an order with opposed spins at +2.2 meV per Np has a gap about 0.3 eV wider than the given order's.", "The band gap is indirect, from Γ to the zone-boundary point k = (0, 1, 0). Both edges of the gap belong to the majority spin. The least direct gap within one spin lies at the zone-boundary point k = (0, 1, 0). Spin–orbit coupling, which is left out, splits the 5f bands of neptunium, and may change the band gap markedly. Here k is in the reciprocal axes of the conventional cell.", "Its bands and formation energy have no values with spin–orbit coupling, since the further runs for that didn't find the crystal's gap again, even without the coupling. In r²SCAN+rVV10 their gaps are 0.39 eV with it and 0.91 eV without it, on their own k-mesh."]}, "run_times": {"relaxation_and_ground_state": ["The learned potential PET-OMat, first guess at the structure, which DFT may not use (12 atoms): 8 s on 4 vCPUs (AMD EPYC).", "r²SCAN+rVV10 single point, 6 runs (12 atoms, spin-polarised): from 2.3 min (24 k-points, light settings) to 4.3 min (3×3×3 k-mesh, light settings) on 4 vCPUs (Intel Xeon), summing to 17 min.", "r²SCAN+rVV10 single point, 8 runs (24 atoms, 12 k-points, spin-polarised, light settings): 50 s to 3.3 min each on 16 vCPUs (Intel Xeon), summing to 11 min.", "r²SCAN+rVV10 single point, 2 runs (24 atoms, 48 k-points, spin-polarised): 7.5 to 31 min each on 32 vCPUs (Intel Xeon).", "r²SCAN+rVV10 relaxation, with its SCF unconverged, 5 runs (spin-polarised, 3 steps): from 4.4 min (12 atoms, 3×3×3 k-mesh) to 49 min (24 atoms, 64 k-points) on 16 vCPUs (Intel Xeon), summing to 99 min.", "r²SCAN+rVV10 relaxation, 4 runs (spin-polarised): from 9.8 min to 37 min (both of those: 24 atoms, 12 k-points, 6 steps) on 16 vCPUs (Intel Xeon), summing to 97 min.", "r²SCAN+rVV10 relaxation, 6 runs (spin-polarised): from 9.1 min (12 atoms, 100 k-points, 2 steps) to 2.1 h (24 atoms, 12 k-points, 10 steps) on 32 vCPUs (Intel Xeon), summing to 5.4 h.", "r²SCAN+rVV10 single point with band energies, 5 runs (12 atoms, spin-polarised): from 57 s (18 k-points, bands at 11 k-points) to 18 min (128 k-points, bands at 64 k-points) on 16 vCPUs, summing to 31 min.", "r²SCAN+rVV10+SOC single point with band energies, 2 runs (12 atoms, 18 k-points): 7.6 min (bands at 11 k-points) and 21 min (with a search for the band edges over many further k-points) on 16 vCPUs (Intel Xeon).", "Together these used 265 vCPU-hours."]}}